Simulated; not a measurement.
{"formula": "AgTeO4", "space_group": "P-1", "property": "Bader charges", "method": {"name": "r²SCAN, with Bader's analysis of the density", "program": "our DFT code", "known_error": "In our tests on over 100 crystals, our DFT code's and VASP's mean charges of an element differed by 0.01 e in the median, and by about 0.3 e at most, in perchlorates, where our DFT code's match a calculation with all the electrons."}, "notes": ["Sites are numbered by element in the order of the structure's list, and are given only where an element's atoms differ by 0.05 e or more.", "A Bader charge is not an oxidation state: in a salt it's usually smaller, and in an alloy it also counts how the atoms share the space.", "Our own script averages the atoms' charges, and gives any maximum of the density on a bond between two like atoms of a non-metal or metalloid to those atoms.", "The values leave out spin–orbit coupling.", "The remaining notes are on the crystal's structure and ground state.", "r²SCAN can choose the wrong magnetic order, or give one to a crystal that really has none."], "caution": "The crystal's structure or ground state is in some doubt; see the notes after the results.", "structure": {"cell": {"a": 5.005, "b": 5.379, "c": 6.184, "alpha": 94.58, "beta": 107.43, "gamma": 90.34}, "sites": [["Ag", "2i", 0.2034, 0.7443, 0.4882], ["Te", "1a", 0, 0, 0], ["Te", "1e", 0.5, 0.5, 0], ["O", "2i", 0.0179, 0.045, 0.3102], ["O", "2i", 0.2154, 0.7048, 0.0906], ["O", "2i", 0.2832, 0.4485, 0.6929], ["O", "2i", 0.3468, 0.2023, 0.0831]], "relaxed_in": "r²SCAN", "starting_structure": "a calculated one from the Alexandria database"}, "values": {"mean_charges_e": {"Ag": 1.08, "Te": 3.44, "O": -1.13}, "charges_of_unlike_sites_e": {"O1": -1.02, "O2": -1.21, "O3": -1.08, "O4": -1.22}, "mean_basin_volumes_Å3": {"Ag": 17.6, "Te": 8.7, "O": 13.2}}, "ground_state": {"method": "r²SCAN", "program": "our DFT code", "energy_above_hull_meV_per_atom": 72, "magnetic_order": "antiferromagnetic"}, "notes_on_the_results": {"notes": ["The remaining notes are on the crystal's structure and ground state.", "The crystal's relaxation began in space group C2/c with 12 atoms in the primitive cell, and didn't keep that symmetry.", "The crystal lies 72 meV per atom above another structure of this formula, one built by analogy with a form of AgNpO₄, in space group P2_1/c.", "In r²SCAN, a gap as narrow as this crystal's is often half the real one, or less."]}, "run_times": {"this_property": ["Our DFT code, r²SCAN single point with Bader charges (24 atoms, 144 k-points, spin-polarised): 4.2 min on 16 vCPUs (Intel Xeon)."]}}